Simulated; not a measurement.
{"step": "SiH3CH3* → SiH2CH3* + H*", "face": "NiSi₂(111)", "about": "Part of a network of reactions for the thermal atomic layer deposition of NiSi2 on itself. The slab was cut from the crystal at rev-vdW-DF2's lattice (a = 5.437 Å), and is 10.9 Å thick, with its lowest 50% of atoms held and Si outermost. In rev-vdW-DF2 it had the lowest surface energy of 18 endings of 9 low-index faces that aren't polar, each in its smallest cell, at chemical potentials midway between those of the film's equilibria with its two neighbouring solids. In rev-vdW-DF2's tests of this slab with Cl, CO and an adatom, a finer k-mesh than the energies' moved an energy of adsorption by up to 0.02 eV (2.5%), a wider cell (where the site was the same) by 0.009 eV (1.1%), and more held layers by 0.01 eV (1.2%), where the percentages are of those energies' mean size.", "method": "Plane-wave PAW DFT in our DFT code. rev-vdW-DF2 made the structures and vibrations, from starts that learned potentials proposed, and r²SCAN+rVV10, optB88-vdW and RPBE are single points on those structures. optB88-vdW is close kin to rev-vdW-DF2, so their agreement shows little, and RPBE has no dispersion, so it binds large fragments too weakly. A star marks what is adsorbed. Each fragment is alone in its cell on a clean face, where a film that grows is crowded and rough. Energies are electronic, with no zero-point energy unless they say so. The slab is Ni36Si72, with its lowest 54 atoms held, in a cell of 1.15 nm² by 30 Å, with a dipole correction. Its k-mesh is 2×2 shifted for structures and 3×3 shifted for energies, which are extrapolated from a Gaussian smearing of 0.2 eV. Each energy had a search for lower electronic states. rev-vdW-DF2's also tested for a magnet, and the other methods have spin only where it found one. Wavenumbers are with the slab held still, so by the reduced mass the stretch of a bond to one of its atoms is too low, by up to about half where that atom is much the lighter. Reactants and products are each at their lowest found, and apart, from runs that aren't among those timed here. For a metal complex that any cycle doses, a whole silane, H2, O2, O3 and N2O, that is only among the forms in which it lands from the gas. Free molecules and solids were relaxed in rev-vdW-DF2 too, in cells and meshes of their own, and each method has one cutoff for them and the slab. Atoms count as bonded within 1.22 times the sum of their covalent radii plus 0.1 Å, and hollows of different stacking aren't told apart.", "search": "The learned potential PET-MAD began 18 scans and 40 guesses with the bonds half made, and refined the lowest, which it also tried at 24 other places. Another learned potential climbed from 32 copies of the lowest tops. DFT tried 3 of the lowest paths, and a lower one may exist. Moves between sites and conformers are taken to be faster than the step. One calculator jumped between all these structures, which is the likely cause of any warning on its trajectory's energy.", "known_errors": ["Against 15 barriers of small molecules on Ru, Rh, Ir and NiAl, derived from measurements (three are those of functionals that match molecular beams, one of them RPBE), the mean absolute error was 0.41 eV (46% of the mean size) in rev-vdW-DF2, 0.50 (55%) in r²SCAN+rVV10, 0.35 (39%) in optB88-vdW and 0.16 (18%) in RPBE. On average rev-vdW-DF2 put the 7 from the gas 0.56 eV (77%) too low, the 5 splittings on the surface 0.29 eV (31%) too low and the 3 recombinations 0.28 eV (22%) too high. In rev-vdW-DF2, 29 differences between them of over 0.2 eV (0.87 on average) were 58% off, and 86% had the right sign. So rev-vdW-DF2 missed our pass mark (0.2 eV and 25%, with differences under 50% off and 85% right in sign). RPBE met it. Trends between faces are barely tested. No measured case had a halogen, a precursor or a large ligand, or was on Mo or a silicide.", "A random 162 steps were searched again on PET-MAD alone, about three times as hard and from another seed. In rev-vdW-DF2 its top was over 0.1 eV lower (about 14% of a typical barrier) in 24, and that much higher in 11. Only 10 of the lower ones were converged saddles that lead to the products, and those were at most 0.5 eV lower.", "As a test of the program alone, VASP made r²SCAN+rVV10 single points on the same structures for 1099 steps of smaller fragments without spin. Its barriers differed from our DFT code's by a mean 0.004 eV (0.6% of their mean size), and by at most 0.03."], "outcome": "The top is a saddle that was converged on DFT's forces, with a negative curvature along its mode. DFT relaxations from its two sides gave the structures before and after it. Those could stop at 0.05 eV/Å, so either may be a shelf and no true minimum.", "top_above_the_reactants_eV": {"rev-vdW-DF2": 0.73, "r²SCAN+rVV10": 0.67, "optB88-vdW": 0.81, "RPBE": 0.88, "range": "0.21 eV, 27% of their mean size (0.14 eV without RPBE)"}, "top_above_the_free_molecule_eV": {"rev-vdW-DF2": 0.46, "r²SCAN+rVV10": 0.4, "optB88-vdW": 0.47, "RPBE": 1.02, "range": "0.62 eV, 106% of their mean size (0.07 eV without RPBE)", "signs": "agree"}, "reaction_energy_eV": {"rev-vdW-DF2": -0.75, "r²SCAN+rVV10": -0.98, "optB88-vdW": -0.73, "RPBE": -0.61, "range": "0.37 eV, 48% of their mean size (0.25 eV without RPBE)", "signs": "agree"}, "rates": {"about": "By transition-state theory, at kT/h over the highest in free energy of the top and the two sides, with no tunnelling, diffusion or count of equivalent paths. Where two fragments meet, a constant is per site, and is to be multiplied by both coverages. The adsorbate's atoms vibrate harmonically on a rigid slab, with imaginary modes and those under 50 cm⁻¹ raised to that, which understates the entropy of what is loosely bound.", "°C": [200, 300, 400], "forward": {"rev-vdW-DF2_zero_point_change_to_the_top_eV": -0.07, "rev-vdW-DF2_prefactor_over_the_top_at_300_°C_per_s": "6.7e+11", "log10_rate_constant_per_s": {"rev-vdW-DF2": [4.8, 6.0, 6.9], "r²SCAN+rVV10": [5.4, 6.5, 7.3], "optB88-vdW": [3.9, 5.3, 6.3], "RPBE": [3.2, 4.7, 5.8], "range": [2.2, 1.8, 1.5], "range_without_RPBE": [1.5, 1.2, 1.0]}}, "backward": {"rev-vdW-DF2_zero_point_change_to_the_top_eV": -0.06, "rev-vdW-DF2_prefactor_over_the_top_at_300_°C_per_s": "8.8e+12", "log10_rate_constant_per_s": {"rev-vdW-DF2": [-2.3, 0.4, 2.3], "r²SCAN+rVV10": [-4.1, -1.1, 1.0], "optB88-vdW": [-2.9, -0.1, 1.9], "RPBE": [-2.4, 0.3, 2.2], "range": [1.8, 1.5, 1.3], "range_without_RPBE": [1.8, 1.5, 1.3]}}, "from_the_gas": {"about": "Of an ideal gas that is trapped at every collision, and then either leaves or takes this step, on 15 sites a nm².", "collisions_per_site_and_s_at_10_Pa": [12000.0, 11000.0, 10000.0], "log10_chance_per_collision": {"rev-vdW-DF2": [-7.5, -6.6, -5.9], "r²SCAN+rVV10": [-6.9, -6.1, -5.5], "optB88-vdW": [-7.7, -6.7, -6.0], "RPBE": [-13.6, -11.6, -10.2], "range": [6.7, 5.5, 4.7], "range_without_RPBE": [0.8, 0.6, 0.5]}}}, "in_rev-vdW-DF2": {"apart": {"SiH3CH3*": "no bond to the slab", "SiH2CH3*": "Si to 1 Si", "H*": "H to 1 Si"}, "along_the_path": {"before": {"eV_against_the_top_on_the_structures_mesh": -0.72, "parting_Si5–H8_Å": 1.5, "bonded": "no bond to the slab"}, "top": {"eV_against_the_top_on_the_structures_mesh": 0.0, "parting_Si5–H8_Å": 1.76, "bonded": "Si to 1 Si; H to 1 Si"}, "after": {"eV_against_the_top_on_the_structures_mesh": -0.73, "parting_Si5–H8_Å": 2.7, "bonded": "Si to 1 Si; H to 1 Ni and 1 Si"}}, "at_the_top": {"bonds_to_the_slab_Å": {"Si5–Si(s)": [2.56], "H8–Si(s)": [1.65]}, "own_bonds_Å": {"C1–H2": 1.1, "C1–H3": 1.1, "C1–H4": 1.1, "C1–Si5": 1.87, "Si5–H6": 1.5, "Si5–H7": 1.49, "Si5–H8": 1.76}, "bader_charge_e": -0.19, "bader_charges_e": {"C1": -0.74, "H2": 0.03, "H3": 0.03, "H4": 0.03, "Si5": 2.42, "H6": -0.63, "H7": -0.64, "H8": -0.69}, "work_function_eV": {"clean": 4.74, "with_it": 4.2}, "largest_move_of_a_slab_atom_Å": 0.09, "wavenumbers_cm-1": "557i 26 44 84 133 143 288 480 500 642 681 716 813 849 899 1238 1395 1401 1449 2111 2149 2941 3016 3025", "structure_Å": "C1 0.00 0.00 3.35; H2 -0.29 -0.17 4.39; H3 0.96 0.54 3.33; H4 0.15 -0.98 2.86; Si5 -1.34 0.96 2.47; H6 -2.64 0.22 2.45; H7 -1.55 2.34 3.00; H8 -0.28 1.56 1.19; Si(s) -1.17 1.00 -0.08"}}, "notes": ["SiH3CH3* is taken as it lands from the gas, with no full bond from its Si to the slab. A form with one may be much lower, and may be the one in which it lands on another face.", "In RPBE the reactant lies above the free molecule at this structure, so that method's rates here mean little."], "run_times": ["a search for a fragment's poses with the learned potential PET-MAD (116 atoms): 370 s on 16 vCPUs (AMD EPYC).", "a search for a step's saddles with the learned potential PET-MAD (116 atoms): 1,552 s on 16 vCPUs (AMD EPYC).", "rev-vdW-DF2 search for a saddle and its ends in our DFT code, with the learned potential PET-MAD choosing the steps, 2 runs (116 atoms): 598 to 1,313 s each on 16 vCPUs (AMD EPYC, Intel Xeon).", "rev-vdW-DF2 relaxation of a slab in our DFT code (108 atoms): 33 s on 16 vCPUs (AMD EPYC).", "rev-vdW-DF2 single point on a slab in our DFT code, with a search for lower electronic states, 3 runs (108 to 116 atoms): 26 to 335 s each on 16 vCPUs (AMD EPYC).", "r²SCAN+rVV10 single point on a slab in our DFT code, with a search for lower electronic states, 2 runs (108 to 116 atoms): 154 to 304 s each on 16 vCPUs (AMD EPYC, Intel Xeon).", "optB88-vdW single point on a slab in our DFT code, with a search for lower electronic states, 2 runs (108 to 116 atoms): 47 to 71 s each on 16 vCPUs (AMD EPYC).", "RPBE single point on a slab in our DFT code, with a search for lower electronic states, 2 runs (108 to 116 atoms): 34 to 63 s each on 16 vCPUs (AMD EPYC).", "searches for saddles and their ends with a learned potential, and not DFT (116 atoms): 7 s on one shared H100.", "rev-vdW-DF2 force constants of an adsorbate by finite differences in our DFT code, 2 runs (116 atoms): 379 to 1,209 s each on 16 vCPUs (AMD EPYC, Intel Xeon)."]}